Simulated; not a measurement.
{"formula": "C12H17NO5S", "space_group": "P-1", "property": "Bader charges", "method": {"name": "r²SCAN+rVV10, with Bader's analysis of the density", "program": "our DFT code", "known_error": "In our tests on over 100 crystals, our DFT code's and VASP's mean charges of an element differed by 0.01 e in the median, and by about 0.3 e at most, in perchlorates, where our DFT code's match a calculation with all the electrons."}, "notes": ["Sites are numbered by element in the order of the structure's list, and are given only where an element's atoms differ by 0.05 e or more.", "A Bader charge is not an oxidation state: in a salt it's usually smaller, and in an alloy it also counts how the atoms share the space.", "Our own script averages the atoms' charges, and gives any maximum of the density on a bond between two like atoms of a non-metal or metalloid to those atoms.", "The remaining notes are on the crystal's structure and ground state.", "In a crystal of molecules, the gap in r²SCAN+rVV10 was typically 35 to 45% narrower than by G₀W₀ in our tests."], "values": {"mean_charges_e": {"C": 0.21, "H": 0.14, "O": -1.28, "N": -1.14, "S": 2.63}, "charges_of_unlike_sites_e": {"C1": 0.0, "C2": -0.01, "C3": -0.03, "C4": 0.43, "C5": 0.0, "C6": 0.0, "C7": -0.21, "C8": -0.02, "C9": -0.22, "C10": 0.38, "C11": 1.63, "C12": 0.6, "H1": 0.04, "H2": 0.01, "H3": 0.07, "H4": 0.05, "H5": 0.06, "H6": 0.1, "H7": 0.09, "H8": 0.39, "H9": 0.04, "H10": 0.03, "H11": 0.62, "H12": 0.06, "H13": 0.45, "H14": 0.1, "H15": 0.09, "H16": 0.1, "H17": 0.05, "O1": -1.15, "O2": -1.39, "O3": -1.21, "O4": -1.24, "O5": -1.39}, "mean_basin_volumes_Å3": {"C": 9.1, "H": 5.7, "O": 16.8, "N": 13.7, "S": 6.9}}, "structure": {"cell": {"a": 4.669, "b": 11.046, "c": 12.382, "alpha": 95.28, "beta": 99.64, "gamma": 92.25}, "sites": [["C", "2i", 0.0423, 0.1915, 0.2549], ["C", "2i", 0.025, 0.527, 0.2448], ["C", "2i", 0.0529, 0.0325, 0.6683], ["C", "2i", 0.1359, 0.5481, 0.1405], ["C", "2i", 0.1619, 0.049, 0.3908], ["C", "2i", 0.1746, 0.8906, 0.803], ["C", "2i", 0.2072, 0.161, 0.3518], ["C", "2i", 0.2247, 0.0028, 0.7645], ["C", "2i", 0.2474, 0.3578, 0.5119], ["C", "2i", 0.3194, 0.2044, 0.8782], ["C", "2i", 0.4514, 0.6924, 0.0814], ["C", "2i", 0.4601, 0.0942, 0.8241], ["H", "2i", 0.0363, 0.4294, 0.9243], ["H", "2i", 0.0581, 0.39, 0.7204], ["H", "2i", 0.0814, 0.2791, 0.2257], ["H", "2i", 0.0888, 0.1197, 0.6375], ["H", "2i", 0.1525, 0.543, 0.7724], ["H", "2i", 0.0824, 0.3993, 0.4562], ["H", "2i", 0.1413, 0.2983, 0.5601], ["H", "2i", 0.1502, 0.2365, 0.0193], ["H", "2i", 0.1628, 0.2382, 0.8133], ["H", "2i", 0.1981, 0.4974, 0.3056], ["H", "2i", 0.1598, 0.9116, 0.0779], ["H", "2i", 0.2424, 0.4695, 0.1083], ["H", "2i", 0.2919, 0.1042, 1.007], ["H", "2i", 0.2894, 0.026, 0.4666], ["H", "2i", 0.3059, 0.8668, 0.8778], ["H", "2i", 0.3942, 0.4266, 0.5645], ["H", "2i", 0.4223, 0.8709, 0.2373], ["O", "2i", 0.3516, 0.6498, 0.1663], ["O", "2i", 0.3413, 0.7942, 0.492], ["O", "2i", 0.3522, 0.9595, 0.096], ["O", "2i", 0.371, 0.6534, 0.9858], ["O", "2i", 0.4233, 0.6511, 0.6378], ["N", "2i", 0.1711, 0.165, 0.964], ["S", "2i", 0.4598, 0.2693, 0.433]], "relaxed_in": "r²SCAN+rVV10", "starting_structure": "a measured one from the Crystallography Open Database"}, "ground_state": {"method": "r²SCAN+rVV10", "program": "our DFT code", "energy_above_hull_meV_per_atom": 191, "magnetic_order": "none"}, "notes_on_the_results": {"notes": ["The remaining notes are on the crystal's structure and ground state.", "Its volume ends 7% smaller than in the measured structure from which it began. The calculation leaves out thermal and zero-point expansion."]}, "run_times": {"this_property": ["Our DFT code, r²SCAN+rVV10 single point with Bader charges (72 atoms, 72 k-points): 56 s on 16 vCPUs (Intel Xeon)."]}}